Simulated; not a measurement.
{"material": "amorphous SiO₂/largely crystalline HfO₂ with an oxide layer of 75% Ge and 25% In", "family": "dipole layers between amorphous silica and largely crystalline hafnia", "design": {"dopant": "In", "codopant": "Ge", "share": 75}, "added_cations_1e14_per_cm2": {"Ge": 5.44, "In": 1.81}, "method": "Learned potentials made this structure. NEP89 quenched the two films, and PET-MAD relaxed them, and then, with every mass set to 25 u, melted the middle of the stack at 5000 K, held it at 3200 K for 4.5 ps, cooled it to 1400 K in 9 ps and then to 100 K, and relaxed it. r²SCAN at 500 eV (PAW, Γ point, dipole correction) then relaxed it for up to 12 steps, towards 0.12 eV/Å. Atoms tagged 0 stayed where the potentials put them, and those tagged 2 moved as one body. The undoped stacks' and crystalline oxides' values were calculated beforehand in the DFT code, with the same PAW files. A threshold shift is the vacuum step of a blank, which is the same stack with a layer of HfO₂, less this stack's.", "check_against_measurements": "This method missed its check: for six elements, differences between mean shifts were 0.32 V off, where 0.25 was allowed and predicting no change gives 0.44. That supports a large change's direction, and not its size. The other quantities are unchecked. No measured shift was compared for Ge. No measured shift was compared for In.", "limits": "There is no silicon channel, gate metal or fixed charge, and the layer was put at the interface by hand. The potentials have no explicit long-range electrostatics. PET-MAD's energies favour large dipoles more than r²SCAN's do, so it probably exaggerates differences between layers. The slab's free faces can set its gap. The melt's height is fixed by an assumed volume for each oxide, which the added thickness mostly repeats.", "note": "This is one small glass. Its step scatters from glass to glass by 0.6 to 1.2 V, depending on the layer, so only the mean of many is a prediction. A state's shares are as the DFT code divides it among the atoms, and another division would give other shares.", "zero_of_the_shifts": "The blank only adds HfO₂ to HfO₂, which should shift nothing, yet its vacuum step lies 0.26 ± 0.05 V from that of the stack with no layer, for an unknown cause. So the zero of these shifts is unsure by about that much, and those from the blank were mostly more negative than the measured ones. This layer's mean shift is negative from the blank and positive from the stack with no layer, so the calculation doesn't show which way it moves a threshold.", "threshold_shift_of_all_cells_V": {"mean": -0.107, "standard_error": 0.071, "cells": 124, "mean_from_the_stack_with_no_layer": 0.168}, "r2SCAN": {"vacuum_step_hafnia_less_silica_eV": -1.609, "slab_gap_eV": 3.289, "highest_filled_state_shares": {"O": 0.93, "Si": 0.0, "Hf": 0.07, "Ge": 0.0, "In": 0.0}, "lowest_empty_state_shares": {"O": 0.54, "Si": 0.04, "Hf": 0.02, "Ge": 0.08, "In": 0.32}, "threshold_shift_V": -0.336, "largest_force_left_eV_per_angstrom": 0.05, "dopants": {"Ge": {"effective_coordination_number": 3.97, "oxygen_bond_angstrom": 1.76, "share_of_its_oxygens_on_Si": 0.42, "share_of_its_oxygens_on_Hf": 0.54}, "In": {"effective_coordination_number": 3.89, "oxygen_bond_angstrom": 2.076, "share_of_its_oxygens_on_Si": 0.62, "share_of_its_oxygens_on_Hf": 0.25}}, "Si_O_Si_bridges": 40, "oxygens_on_one_Si": 16, "O_O_bonds": 0}, "structure_from_the_learned_potentials": {"cell_angstrom": [10.5, 10.5, 29.0], "elements": "O O O O O Si Si O Si Si Si Si O O O O O O Si O O O Si O Si Si O Si Si O O O O O O Si O O O O Si O O O O Si Si Si O O O Si Si Si O O O O O O O Si O O O Si O O Si Si O O Hf Hf O Hf Hf O Hf O O O O O Hf O O O O Hf O O Hf Hf Hf Hf Hf O Hf O O Hf Hf O O O O O O O O Hf O O Hf O Hf O O O O O Hf O O Hf O O O O O Hf O O O O Hf O Hf O O O Hf O O O O Ge O O Ge O Ge O O Ge O In O O O O Ge O Ge O In", "tags": "11100010101011010011110001001100010111001110101101010011110111000111000021212112221112111112212111112221211122222222222121111112212221112112122211111111111111111111111", "positions_angstrom": [[6.855, 0.576, 9.409], [1.194, 7.896, 9.701], [2.681, 6.499, 13.542], [3.056, 2.138, 5.326], [9.836, 2.84, 7.619], [6.588, 8.017, 8.576], [1.242, 6.447, 12.9], [6.633, 6.939, 7.372], [2.753, 8.229, 9.368], [5.746, 5.693, 6.884], [6.21, 1.456, 10.626], [9.728, 3.36, 6.064], [8.985, 10.272, 10.54], [5.34, 10.255, 14.018], [7.892, 8.933, 8.421], [2.316, 2.013, 11.783], [4.562, 0.267, 6.493], [6.863, 2.815, 7.559], [5.082, 7.538, 11.184], [10.033, 1.79, 11.952], [9.022, 10.112, 13.062], [6.339, 7.598, 10.132], [1.737, 2.535, 6.16], [1.404, 1.349, 7.236], [3.181, 6.99, 6.739], [0.449, 6.448, 10.007], [0.522, 5.616, 8.568], [4.098, 9.515, 7.36], [0.496, 8.169, 16.89], [5.599, 5.495, 16.181], [2.936, 9.624, 8.512], [5.341, 8.984, 8.249], [10.031, 4.957, 6.19], [1.114, 10.245, 11.837], [1.696, 6.51, 6.338], [0.958, 1.283, 11.285], [3.745, 8.298, 10.67], [2.0, 5.162, 16.16], [3.284, 7.019, 8.374], [5.412, 4.876, 8.245], [3.862, 2.074, 12.264], [0.729, 1.535, 9.696], [4.696, 5.99, 11.31], [1.871, 3.975, 6.928], [4.372, 3.556, 11.964], [6.883, 3.196, 5.964], [5.378, 4.79, 12.13], [4.571, 0.828, 14.96], [3.531, 8.483, 6.237], [5.644, 6.923, 19.826], [0.426, 2.668, 5.204], [5.691, 8.701, 14.139], [5.512, 3.273, 8.359], [0.095, 1.511, 8.191], [9.41, 6.44, 10.544], [0.388, 7.86, 13.055], [1.283, 5.931, 11.338], [5.227, 5.17, 13.747], [6.562, 4.777, 5.835], [4.836, 1.042, 11.423], [7.383, 1.474, 11.779], [8.29, 10.326, 9.089], [9.449, 0.382, 8.094], [4.343, 6.039, 6.159], [8.344, 2.953, 5.356], [8.806, 0.694, 11.867], [5.758, 2.824, 9.877], [7.225, 1.261, 18.227], [0.892, 5.282, 7.03], [4.426, 1.811, 6.117], [4.299, 2.592, 7.54], [5.72, 2.302, 5.269], [7.38, 1.827, 23.366], [0.229, 2.789, 19.703], [2.127, 0.683, 23.785], [0.086, 1.344, 16.055], [3.879, 1.834, 23.366], [7.405, 6.475, 18.11], [0.285, 8.119, 19.716], [2.124, 5.937, 23.793], [0.377, 3.087, 21.787], [9.127, 8.377, 23.735], [5.64, 8.062, 12.654], [2.003, 1.754, 20.165], [3.867, 2.838, 19.728], [5.632, 0.683, 23.789], [9.165, 1.691, 19.913], [5.632, 4.218, 20.095], [7.258, 3.882, 17.965], [7.435, 2.681, 19.728], [9.112, 9.292, 20.116], [0.375, 5.612, 21.979], [3.875, 7.087, 23.363], [7.489, 2.254, 16.495], [9.128, 9.745, 22.257], [5.631, 5.4, 18.36], [7.488, 8.017, 19.571], [5.618, 9.442, 20.0], [9.118, 5.315, 18.207], [0.426, 6.839, 17.85], [9.125, 5.935, 23.796], [0.376, 1.83, 23.366], [5.628, 9.748, 22.26], [4.071, 9.139, 17.82], [5.627, 5.939, 23.793], [0.701, 2.925, 15.066], [8.537, 0.434, 15.898], [2.268, 4.283, 20.158], [7.38, 0.362, 21.968], [5.626, 3.125, 23.74], [9.128, 3.122, 23.749], [2.126, 9.751, 22.257], [2.124, 8.378, 23.729], [0.376, 8.338, 21.776], [7.378, 7.084, 23.365], [0.376, 0.365, 21.971], [9.127, 4.494, 22.274], [7.386, 3.085, 21.787], [5.623, 8.379, 23.735], [4.481, 8.022, 15.126], [3.878, 8.339, 21.777], [7.171, 9.166, 17.772], [3.924, 7.957, 19.596], [0.96, 1.379, 17.906], [2.113, 6.985, 19.798], [5.553, 0.24, 18.45], [9.23, 6.835, 19.704], [7.382, 8.334, 21.779], [3.876, 5.611, 21.98], [3.871, 4.066, 18.142], [3.88, 0.365, 21.973], [5.627, 4.499, 22.271], [2.129, 3.124, 23.741], [3.662, 1.098, 18.416], [7.869, 6.124, 14.127], [2.216, 9.56, 20.026], [0.375, 7.086, 23.363], [5.55, 1.199, 16.211], [2.197, 5.374, 18.418], [9.126, 0.678, 23.787], [9.011, 4.211, 20.034], [7.379, 5.611, 21.979], [2.124, 4.498, 22.27], [3.879, 3.087, 21.784], [7.132, 3.416, 14.933], [0.629, 10.362, 14.749], [5.566, 1.672, 19.938], [3.395, 8.942, 16.212], [9.557, 5.2, 16.221], [3.267, 0.064, 15.612], [0.445, 4.637, 15.355], [0.256, 5.346, 13.682], [6.687, 5.072, 14.814], [4.004, 1.901, 13.894], [0.458, 4.277, 18.345], [0.232, 9.599, 13.239], [6.936, 4.612, 11.832], [8.599, 5.752, 12.266], [0.703, 9.323, 18.018], [1.891, 8.077, 16.026], [7.057, 8.562, 14.98], [9.568, 8.34, 16.148], [2.078, 0.467, 18.933], [3.889, 6.573, 18.006], [8.061, 9.267, 16.228], [9.342, 2.589, 16.923], [3.718, 5.852, 15.16]]}, "structure_after_r2SCAN": {"cell_angstrom": [10.5, 10.5, 29.0], "elements": "O O O O O Si Si O Si Si Si Si O O O O O O Si O O O Si O Si Si O Si Si O O O O O O Si O O O O Si O O O O Si Si Si O O O Si Si Si O O O O O O O Si O O O Si O O Si Si O O Hf Hf O Hf Hf O Hf O O O O O Hf O O O O Hf O O Hf Hf Hf Hf Hf O Hf O O Hf Hf O O O O O O O O Hf O O Hf O Hf O O O O O Hf O O Hf O O O O O Hf O O O O Hf O Hf O O O Hf O O O O Ge O O Ge O Ge O O Ge O In O O O O Ge O Ge O In", "tags": "11100010101011010011110001001100010111001110101101010011110111000111000021212112221112111112212111112221211122222222222121111112212221112112122211111111111111111111111", "positions_angstrom": [[6.85, 0.574, 9.364], [1.163, 7.933, 9.652], [2.696, 6.418, 13.378], [3.056, 2.138, 5.326], [9.836, 2.84, 7.619], [6.588, 8.017, 8.576], [1.245, 6.337, 12.769], [6.633, 6.939, 7.372], [2.729, 8.231, 9.349], [5.746, 5.693, 6.884], [6.192, 1.418, 10.588], [9.728, 3.36, 6.064], [8.963, 10.247, 10.512], [5.291, 10.134, 13.793], [7.892, 8.933, 8.421], [2.26, 1.92, 11.784], [4.562, 0.267, 6.493], [6.863, 2.815, 7.559], [5.031, 7.445, 11.085], [9.993, 1.701, 11.977], [8.982, 9.975, 12.991], [6.332, 7.545, 10.098], [1.737, 2.535, 6.16], [1.404, 1.349, 7.236], [3.181, 6.99, 6.739], [0.428, 6.484, 9.946], [0.522, 5.616, 8.568], [4.098, 9.515, 7.36], [0.486, 8.026, 16.598], [5.614, 5.342, 15.948], [2.936, 9.624, 8.512], [5.341, 8.984, 8.249], [10.031, 4.957, 6.19], [1.061, 10.15, 11.73], [1.696, 6.51, 6.338], [0.905, 1.214, 11.271], [3.713, 8.276, 10.652], [1.999, 4.995, 15.92], [3.284, 7.019, 8.374], [5.412, 4.876, 8.245], [3.822, 2.021, 12.16], [0.687, 1.553, 9.701], [4.618, 5.904, 11.109], [1.871, 3.975, 6.928], [4.271, 3.505, 11.795], [6.883, 3.196, 5.964], [5.314, 4.713, 11.929], [4.571, 0.711, 14.766], [3.531, 8.483, 6.237], [5.637, 6.758, 19.539], [0.426, 2.668, 5.204], [5.674, 8.592, 13.974], [5.512, 3.273, 8.359], [0.095, 1.511, 8.191], [9.384, 6.525, 10.453], [0.352, 7.727, 12.937], [1.28, 5.883, 11.2], [5.203, 5.067, 13.545], [6.562, 4.777, 5.835], [4.787, 0.99, 11.311], [7.334, 1.398, 11.773], [8.284, 10.328, 9.064], [9.449, 0.382, 8.094], [4.343, 6.039, 6.159], [8.344, 2.953, 5.356], [8.76, 0.621, 11.86], [5.777, 2.809, 9.863], [7.259, 1.1, 17.966], [0.892, 5.282, 7.03], [4.426, 1.811, 6.117], [4.299, 2.592, 7.54], [5.72, 2.302, 5.269], [7.39, 1.663, 23.065], [0.252, 2.621, 19.41], [2.138, 0.52, 23.484], [0.098, 1.197, 15.872], [3.89, 1.67, 23.064], [7.412, 6.321, 17.832], [0.278, 7.953, 19.413], [2.135, 5.773, 23.492], [0.387, 2.923, 21.486], [9.138, 8.213, 23.434], [5.63, 7.89, 12.536], [2.034, 1.585, 19.939], [3.889, 2.693, 19.438], [5.642, 0.519, 23.488], [9.192, 1.525, 19.666], [5.638, 4.053, 19.805], [7.253, 3.726, 17.682], [7.464, 2.511, 19.448], [9.116, 9.118, 19.813], [0.385, 5.448, 21.678], [3.885, 6.923, 23.062], [7.507, 2.108, 16.245], [9.138, 9.581, 21.955], [5.639, 5.25, 18.086], [7.495, 7.843, 19.287], [5.625, 9.274, 19.72], [9.105, 5.132, 17.912], [0.428, 6.695, 17.546], [9.135, 5.771, 23.495], [0.387, 1.666, 23.065], [5.639, 9.584, 21.959], [4.052, 9.017, 17.574], [5.637, 5.775, 23.491], [0.721, 2.747, 14.851], [8.561, 0.307, 15.667], [2.273, 4.109, 19.858], [7.39, 0.198, 21.667], [5.637, 2.961, 23.439], [9.138, 2.958, 23.447], [2.137, 9.587, 21.956], [2.134, 8.214, 23.428], [0.387, 8.174, 21.475], [7.388, 6.92, 23.064], [0.387, 0.201, 21.669], [9.137, 4.33, 21.972], [7.397, 2.921, 21.486], [5.634, 8.216, 23.434], [4.493, 7.915, 14.961], [3.888, 8.175, 21.476], [7.176, 9.017, 17.512], [3.926, 7.794, 19.308], [0.987, 1.248, 17.694], [2.113, 6.825, 19.506], [5.576, 0.094, 18.19], [9.245, 6.659, 19.41], [7.392, 8.17, 21.478], [3.886, 5.447, 21.679], [3.882, 3.922, 17.852], [3.891, 0.201, 21.672], [5.638, 4.335, 21.97], [2.139, 2.961, 23.439], [3.68, 0.969, 18.139], [7.844, 6.02, 13.947], [2.229, 9.396, 19.731], [0.386, 6.922, 23.061], [5.579, 1.023, 16.002], [2.192, 5.222, 18.133], [9.136, 0.514, 23.485], [9.019, 4.036, 19.736], [7.389, 5.447, 21.678], [2.135, 4.334, 21.968], [3.889, 2.923, 21.482], [7.127, 3.266, 14.673], [0.645, 10.197, 14.606], [5.583, 1.513, 19.666], [3.361, 8.843, 15.977], [9.55, 5.013, 15.945], [3.245, -0.03, 15.388], [0.46, 4.457, 15.119], [0.286, 5.192, 13.484], [6.678, 4.92, 14.578], [4.058, 1.872, 13.777], [0.464, 4.14, 18.074], [0.194, 9.456, 13.111], [6.88, 4.564, 11.628], [8.5, 5.756, 12.069], [0.677, 9.185, 17.722], [1.89, 7.94, 15.752], [7.065, 8.476, 14.746], [9.551, 8.18, 15.868], [2.123, 0.329, 18.692], [3.886, 6.435, 17.69], [8.08, 9.142, 15.988], [9.351, 2.449, 16.729], [3.726, 5.752, 14.993]]}, "run_times": ["melt and quench of 2 cells with the learned potential PET-MAD, 64 runs (167 atoms): 2,345 to 8,513 s each on 4 vCPUs (AMD EPYC, Intel Xeon).", "r²SCAN relaxation, 126 runs (167 atoms): 116 to 744 s each on 16 vCPUs (AMD EPYC, Intel Xeon).", "HSE06 single point, 4 runs (167 atoms): 436 to 985 s each on 16 vCPUs (AMD EPYC, Intel Xeon).", "r²SCAN relaxation (167 atoms): 988 s on 16 vCPUs (Intel Xeon)."]}